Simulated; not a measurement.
{"formula": "Cs2Rb3Br5", "space_group": "C2/m", "property": "point defect", "of": {"defect": "interstitial Rb"}, "method": {"name": "r²SCAN+rVV10 supercell at one k-point, searched from several starting structures in PBEsol, corrected for its size, and set against HSE06's band edges", "program": "VASP 6.6.1, with our DFT code for the band edges and the permittivity, and pydefect 0.10.1 for the correction"}, "notes": ["Charges from +1 to −1 were calculated, in a supercell of 50 atoms whose images lie 12.7 Å apart. There, at one mean-value k-point, away from Γ, VASP relaxed six defect structures with PBEsol, and then, with r²SCAN+rVV10, the best at each charge that the defect held. A relaxation stops, often at its first step in the second functional, once it is predicted to gain under 4 meV more in the first or 8 meV in the second, and that gain is counted. One that runs out of steps may have up to 50 meV left. The size correction (after Kumagai and Oba) uses a static permittivity of 4.7 to 5.9 by axis.", "Only its likeliest places were calculated, so a lower one may have been missed. Only the nearest neighbours are listed, so longer bonds may be left out. HSE06 often makes so wide a gap too narrow, by a few tenths of an eV or, in the widest, by over 2 eV, so levels may lie further from one edge or both than is given, and one just inside the true gap may be missed. The edges' error also passes into the formation energies of charged states, and of those with a shallow or localised carrier.", "The remaining notes are on the crystal's structure and ground state.", "The gap of a halide in r²SCAN+rVV10 is typically 25 to 35% too narrow, by our tests."], "caution": "Some of these results are doubtful; see the notes after them.", "structure": {"cell": {"a": 17.857, "b": 4.737, "c": 12.73, "beta": 126.7}, "sites": [["Cs", "4i", 0.17, 0, 0.7689], ["Rb", "2a", 0, 0, 0], ["Rb", "4i", 0.3864, 0, 0.6265], ["Br", "2d", 0, 0.5, 0.5], ["Br", "4i", 0.2076, 0, 0.3034], ["Br", "4i", 0.4027, 0, 0.0834]], "relaxed_in": "r²SCAN+rVV10", "starting_structure": "a calculated one from the Alexandria database"}, "values": {"host_band_gap_eV": 5.2, "stable_charges": [1, 0], "transition_levels": [{"charges": "+1/0", "above_valence_band_eV": 4.99, "below_conduction_band_eV": 0.21, "kind": "shallow donor"}], "formation_energy_with_fermi_level_at_valence_band_top_eV": {"+1": -3.57, "0": 1.42}, "formation_energy_with_fermi_level_in_mid_gap_eV": -0.97, "growth_for_these_energies": {"favours_the_defect": "most", "chemical_potentials_from_elements_at_0_K_eV": {"Rb": 0.0}, "in_equilibrium_with": ["the phases into which the crystal would decompose, in its place", "elemental Rb"]}, "opposite_growth": {"chemical_potentials_from_elements_at_0_K_eV": {"Rb": -2.89}, "in_equilibrium_with": ["the phases into which the crystal would decompose, in its place", "Br₂ gas at 1000 K and 1 bar", "solid RbBr from the Materials Project"], "adds_to_formation_energy_eV": 2.89}}, "ground_state": {"method": "r²SCAN+rVV10", "program": "our DFT code", "energy_above_hull_meV_per_atom": 54, "magnetic_order": "none"}, "notes_on_the_results": {"notes": ["Aligned by the mean electrostatic potential, HSE06's valence-band top lies 0.46 eV below r²SCAN+rVV10's, and its conduction-band bottom 0.27 eV above r²SCAN+rVV10's, whose gap is 4.47 eV with the supercell's settings. Unless it is said below, a deep level stays put while those edges move, so its depth changes by that edge's shift.", "The level (+1/0) is shallow: no deeper state of its electron was found by a search that began in PBEsol, and a hydrogen-like model with a calculated band mass of 0.41 free-electron masses binds it by roughly 0.21 eV.", "At a charge of +1, it has 4 Br at 3.17 to 3.24 Å and 3 Cs at 3.53 to 3.73 Å.", "These energies put the crystal 54 meV per atom above its competing phases of other formulas, so it is taken as level with them, which narrows the chemical potentials' range or fixes them.", "Br₂ is taken as no richer than at 1000 K and 1 bar, and all else is at 0 K. With the Fermi level less than 3.57 eV above the valence-band top its energy is below zero, so it would form until it had pushed the Fermi level back. No growth is in equilibrium with so unstable a crystal. Its own atoms' chemical potentials are on average 0.05 eV higher than those that are used, and one element's may be many times that, which would shift the formation energies, but not the levels."], "on_the_method": {"known_error": "This sort of defect wasn't checked systematically, but donors' levels deeper than 0.1 eV were 0.4 eV from measured ones on average, and anion vacancies' 0.6 eV; formation energies were 0.5 eV off for Schottky and Frenkel pairs, nearly all in halides, and a like calculation of neutral oxygen vacancies was 0.8 eV off."}}, "run_times": {"this_property": ["Our DFT code, r²SCAN single point, 2 runs (10 atoms): 9 s (24 k-points) and 19 s (108 k-points) on 4 vCPUs (Intel Xeon).", "Our DFT code, r²SCAN single point with band energies (10 atoms, 24 k-points, bands at 74 k-points): 11 s on 16 vCPUs (Intel Xeon).", "Our DFT code, r²SCAN single point with band energies, 2 runs (10 atoms): 12 s (24 k-points, bands at 5 k-points) and 12 s (54 k-points, bands at 4 k-points) on 4 vCPUs (Intel Xeon).", "Our DFT code, HSE06 single point (10 atoms, 24 k-points): 62 s on 16 vCPUs (Intel Xeon).", "Our DFT code, r²SCAN DFPT Γ-point phonons, permittivity and Born charges with their ground state (10 atoms, 24 k-points, further k-points of its own for the field's response): 27 s on 16 vCPUs (Intel Xeon).", "pydefect, finite-size charge corrections, 6 runs: 2 s each on 4 vCPUs (AMD EPYC), summing to 12 s.", "Its runs, timed or not, include those on the perfect crystal, and any on an element, but not those behind its hull of competing phases."]}}